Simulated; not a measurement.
{"formula": "BaPdPtZn", "space_group": "R3m", "property": "optical response and colour of a metal", "method": {"name": "r²SCAN", "program": "dft", "known_error": "In our tests on 21 metals, its reflectance near 633 nm missed the measured one by 4 percentage points in the median, but by 19 to 28 in copper, TiN and AuAl₂, and in an earlier test by 38 in VN."}, "notes": ["The spectrum is that of independent particles, without local fields or spin–orbit coupling. The free electrons' damping isn't calculated, but taken as 0.1 eV. The transitions between bands are smeared by 0.1 eV, and their lifetimes, which would smooth peaks and dips, are left out.", "A reflectance is a flat surface's at normal incidence, and the colour is that of its mirror reflection in daylight. They and ε are means over polarisations. The film is free-standing and has that mean ε, and the sunlight is AM1.5G. The sphere is far smaller than the wavelength, and a value for a range is a mean over photon energy. The dip is the lowest clear local minimum from 390 to 750 nm, and its place is only rough.", "The lowest plasmon is taken as the first energy at which ε₁ rises through zero with an ε₂ under 2, or under 5 if that zero is sharp. The strongest peak of energy loss can lie far higher."], "structure": {"cell": {"a": 4.454, "c": 16.409}, "sites": [["Ba", "3a", 0, 0, 0], ["Pd", "3a", 0, 0, 0.1934], ["Pt", "3a", 0, 0, 0.8044], ["Zn", "3a", 0, 0, 0.4929]], "relaxed_in": "r²SCAN", "starting_structure": "a calculated one from the Alexandria database"}, "values": {"unscreened_plasma_energy_of_free_electrons_eV": 4.63, "least_unscreened_plasma_energy_over_polarisations_eV": 2.94, "polarisation_of_plasmon_and_onset": "across c", "lowest_plasmon_eV": 6.34, "interband_onset_eV": null, "reflectance_percent": {"450 nm": 42, "550 nm": 41, "633 nm": 47, "650 nm": 49}, "permittivity_at_633_nm": {"ε1": -1.4, "ε2": 8.2}, "dip_in_reflectance": {"wavelength_nm": 540, "reflectance_percent": 41}, "interband_ε2": {"0.5 eV": 59, "0.75 eV": 32, "1 eV": 15, "1.25 eV": 14, "1.5 eV": 12, "2 eV": 8.1, "3 eV": 8.9, "5 eV": 4.6}, "plasmonic_quality_−ε1/ε2_at_633_nm": 0.17, "colour_CIELAB": {"L*": 72, "a*": 3, "b*": 0, "C*": 3}, "sunlight_absorbed_by_an_opaque_piece_percent": 46, "daylight_through_a_10_nm_film_percent": 43, "width_of_hyperbolic_range_eV": 0.0, "absorption_of_a_small_sphere_in_water_um2_per_um3": {"400 to 700 nm": 21, "700 to 1350 nm": 7.4}, "mean_interband_ε2_from_800_to_2500_nm": 24}, "ground_state": {"method": "r²SCAN", "program": "dft", "energy_above_hull_meV_per_atom": 71, "magnetic_order": "none"}, "notes_on_the_results": {"notes": ["The free electrons' plasma energy is 4.63 eV (5.3 across c and 2.9 along c). The plasmon is given for light polarised across c, where the crystal conducts best. With the transitions between bands, the lowest plasmon lies at 6.34 eV, where that polarisation's ε₁ rises through zero and ε₂, with the free electrons' part, is 1.6. By axis, the lowest plasmons are: 6.34 eV across c and none under 8 eV (a zero at 0.91 eV is too damped) along c.", "Up to 8 eV, the mean ε₂ of the transitions between bands has local peaks of 61 at 0.6 eV and 11 at 2.4 eV. For light polarised across c, the ε₂ of the transitions between bands is already over 1 at 0.3 eV, the lowest energy that is looked at, so no onset is given. A clear window, in which it stays under 1 just above the plasmon, is looked for only where the plasmon lies under 5 eV.", "At 633 nm, by axis, ε is −5.7 + 9.7i across c and 7.3 + 5.4i along c. Depending on the polarisation, it reflects 57% across c and 28% along c, a contrast of 30 points by the unrounded values.", "The absorption of a small sphere of it in water has no strong, clear peak between 0.5 and 5 eV, but rises to 107 μm² per μm³ by 5 eV. The sphere's plasmon needs ε₁ near −3.5 and a small ε₂.", "From 0.91 eV to 4.72 eV, ε₁ is negative for one polarisation and positive for another, and that is the widest of several such stretches. But to count as hyperbolic it has to be larger in size than ε₂ in both, and no such range is 0.05 eV wide. Within that stretch it comes nearest at 1.84 eV, where ε is −8.1 + 11i across c and 5.8 + 4.9i along c."]}, "run_times": {"this_property": ["r²SCAN single point with independent-particle optics (4 atoms, 700 k-points, 175-point k-mesh for the optics, 72 bands, k·p interpolation between the k-points): 43 s on 4 vCPUs (AMD EPYC)."]}}